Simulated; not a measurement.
{"material": "rock-salt MgO with 2 Al for Mg and 2 N for O in 16 formula units, in the lowest arrangement found, stress-free", "wanted": "its permittivity, soft modes and gap, as a capacitor's dielectric", "series": ["rock-salt MgO with 2 Al for Mg in 16 formula units, made neutral, in the lowest arrangement found, stress-free: what makes it neutral changes", "rock-salt MgO with n times 1 Al for Mg and 1 N for O, in the lowest arrangement found, stress-free: the share changes", "rock-salt MgO with 2 M for Mg and 2 N for O in 16 formula units, in the lowest arrangement found, stress-free: M changes"], "method": "Plane-wave PAW DFT in VASP 6.6.1 (a patched build, r10), at 0 K and without spin, in a neutral periodic cell, Mg₁₄Al₂O₁₄N₂. It has a cutoff of 600 eV, mostly the GW potentials, a correction for Pulay stress, and 16 k-points, moved a quarter of a step off Γ. The learned potential PET-MAD relaxed all 42 distinct arrangements of the added and missing atoms. It then searched for distortions from 216 shaken starts, and PBEsol relaxed its lowest 2 minima and went on from the lowest. The arrangements had two searches, of which the second and longer favoured symmetric ones, and replaced the first only if PBEsol put it 3 meV per formula unit lower. Each functional relaxed the atoms and the lattice itself, and went on downhill wherever a vibration at Γ was unstable, alone or with a strain, whose stiffness was taken from the learned potential. So only distortions with this cell's period were tried. Force constants are by central differences: along all 93 directions in PBEsol, and along the soft and polar ones (5 in r²SCAN+rVV10 and 6 in the LDA) in the others, with PBEsol's between the rest. Optical permittivities and Born charges are by perturbation theory, which VASP doesn't have for meta-GGAs. So each permittivity that is labelled r²SCAN+rVV10 has that functional's structure and forces, but PBEsol's optical part and Born charges on that structure. For fields of 1 MV/cm, the atoms are relaxed at fixed strain under the field's forces on their zero-field Born charges, with the symmetry that the field leaves. Gaps are on a finer mesh through Γ. A hybrid's is for the r²SCAN+rVV10 structure, as PBEsol's gap there plus the hybrid's change from it on a coarse mesh. The dielectric-dependent hybrid is PBE0 with its share of exact exchange set to 1 over PBEsol's mean optical permittivity there.", "definitions": "Permittivities are relative and at fixed strain, for one domain with classical ions at 0 K, and have no part from moving walls, hopping defects or carriers. a, b and c are the conventional axes of the ideal rock-salt structure, as this cell deforms them. Where it shears them, values along a, b and c are along the three perpendicular directions that lie nearest to them. A mean is a third of the trace. A numerical range is for every force constant being 0.1 eV/Å² stiffer or softer, and a permittivity is given as over a value where a direction that carries a dipole is too flat to resolve. The permittivity between two fields is the change in electric displacement over the change in field, each applied to the relaxed cell. An axis's soft mode is the lowest transverse vibration that gives at least a tenth of the ions' permittivity along it, or else the one that gives most. Where several give about a tenth, a slight change in the forces can change which that is. A negative frequency is an imaginary one. A polar distortion is one that allows a polarisation which the ions on their ideal sites wouldn't, and may be only a dopant's off-centring. Shifts are from the nearest ideal sites, less the anions' mean shift. Their polarisation has no part from the electrons, and includes that of the atoms that move around a dopant or vacancy, which isn't ferroelectricity. Space groups hold within 0.012 Å, and coordinations are Hoppe's effective ones. A cell's framework is the bonds of the cations on Mg's sites, up to 1.3 times each one's mean length. The cell counts as its phase while it keeps most of the ideal framework's bonds, gains few others, and keeps roughly its shape, so it may be tilted, distorted, or rebuilt around a dopant.", "known_errors": ["Against measurements, where the first method is judged by marks that were set beforehand. In these checks alone, a cell with any polar distortion counts as having a 1/ε of 0, since none of the measured crystals is ferroelectric.", "1/ε of rock-salt oxides at room temperature, in r²SCAN+rVV10, PBEsol and the LDA: 4 values are off by a mean 20%, 32% and 29%, or with signs −18%, −32% and −27% (mark 20%). That passes.", "1/ε between undoped oxides or their axes, in r²SCAN+rVV10, PBEsol and the LDA: 20 changes are off by 23%, 24% and 26% of their mean size (mark 50%); the sign is right in 20, 20 and 20 of 20 (mark 80%). That passes. Scored again afterwards, with each polar cell's own permittivity: 20 changes are off by 24%, 26% and 26% of their mean size; the sign is right in 20, 19 and 20 of 20.", "1/ε with doping or alloying, in rutile, perovskites and MgO, where Al in rutile has only a sign, in r²SCAN+rVV10, PBEsol and the LDA: 7 changes are off by 132%, 122% and 136% of their mean size (mark 50%); the sign is right in 8, 5 and 7 of 10 (mark 80%). That misses. Scored again afterwards, with each polar cell's own permittivity: 7 changes are off by 62%, 72% and 63% of their mean size; the sign is right in 8, 6 and 7 of 10.", "The permittivity in a field has no check against measurements for such oxides.", "Undoped oxides' soft modes at room temperature, in r²SCAN+rVV10, PBEsol and the LDA: 11 values are off by a mean 17%, 27% and 15%, or with signs −14%, −27% and −9% (mark 15%). That misses.", "Undoped oxides' lattice constants at room temperature, in r²SCAN+rVV10, PBEsol and the LDA: 12 values are off by a mean 0.2%, 0.3% and 1.2%, or with signs −0.2%, −0.3% and −1.2% (mark 0.5%). That passes.", "Undoped oxides' optical permittivity, which for the first method is PBEsol's on its structure, in r²SCAN+rVV10, PBEsol and the LDA: 7 values are off by a mean 15%, 16% and 15%, or with signs 15%, 16% and 15% (mark 10%). That misses.", "Undoped oxides' gaps, mostly optical ones, in HSE06, the dielectric-dependent hybrid, r²SCAN+rVV10, PBEsol and the LDA: 18 values are off by a mean 8%, 6%, 29%, 42% and 40%, or with signs −2.6%, 3.0%, −29%, −42% and −40% (mark 10%); 11 changes are off by 38%, 20%, 38%, 48% and 43% of their mean size (mark 50%); the sign is right in 10, 11, 10, 9 and 10 of 11 (mark 80%). That passes.", "Measured films of about Mg₁₃Be₃O₁₆ have a permittivity of 18 (Lee and others), nearly twice MgO's, which this method misses: r²SCAN+rVV10 gives about 9.6, against MgO's 9.5.", "A finer k-mesh moved a soft mode's force constant by up to 0.1 eV/Å² in rutile, anatase and SrTiO₃, which is about 3% of a permittivity of 100, and 30% of one of 1,000. Equivalent axes can differ by as much. Four cases were repeated whole on finer meshes, which moved their gaps by under 1%.", "In the first 63 repeats in Quantum ESPRESSO, with other potentials, PBEsol's 1/ε differed by a median 3%. Soft crystals differed more: KTaO₃'s permittivity was about 330 here and 2,500 there, and BaO's 109 and 75.", "A doped cell is one arrangement, and not an average over them. So the arrangement, and the cell's shape, can decide the sign of a change, and of a trend with the share.", "The learned potential slightly favours polar forms. Of the first 135 cells that were searched again from another seed, two ended lower, by 1 and 4 meV per formula unit. "], "static_permittivity_along_a_b_c": {"r²SCAN+rVV10": [11.9, 12.2, 11.9], "PBEsol": [12.8, 13.0, 12.8], "LDA": [11.7, 11.9, 11.7]}, "mean_static_permittivity": {"r²SCAN+rVV10": 12.0, "PBEsol": 12.9, "LDA": 11.8}, "principal_static_permittivities": {"r²SCAN+rVV10": [11.6, 12.2, 12.3], "PBEsol": [12.4, 13.0, 13.3], "LDA": [11.4, 11.9, 12.0]}, "optical_permittivity_along_a_b_c": {"PBEsol on the r²SCAN+rVV10 structure": [3.42, 3.38, 3.42], "PBEsol": [3.44, 3.41, 3.44], "LDA": [3.36, 3.33, 3.36]}, "along b (the most polarisable axis in PBEsol)": {"static_permittivity's_numerical_range": {"r²SCAN+rVV10": [12.1, 12.3], "PBEsol": [12.9, 13.1], "LDA": [11.8, 12.0]}, "permittivity_between_fields_of_±1_MV_per_cm": {"r²SCAN+rVV10": 12.2, "PBEsol": 13.0, "LDA": 11.9}, "polarisation_gained_in_each_field_uC_per_cm2": {"r²SCAN+rVV10": [0.99, 0.99], "PBEsol": [1.07, 1.07], "LDA": [0.96, 0.96]}, "energy_stored_in_each_field_J_per_cm3": {"r²SCAN+rVV10": [0.49, 0.49], "PBEsol": [0.53, 0.53], "LDA": [0.48, 0.48]}}, "soft_mode_along_a_b_c_per_cm": {"r²SCAN+rVV10": [220, 234, 220], "PBEsol": [208, 224, 208], "LDA": [229, 310, 229]}, "its_share_of_the_ions'_permittivity": {"r²SCAN+rVV10": [0.2, 0.12, 0.2], "PBEsol": [0.21, 0.11, 0.21], "LDA": [0.19, 0.12, 0.19]}, "the_cell's_lowest_and_highest_optical_vibration_per_cm": {"PBEsol": [208, 707]}, "gap_eV": {"r²SCAN+rVV10": 4.47, "PBEsol": 3.53, "LDA": 3.85, "HSE06": 5.27, "dielectric-dependent hybrid": 6.43}, "dielectric-dependent_hybrid's_share_of_exact_exchange": 0.294, "space_group": {"r²SCAN+rVV10": "Fmmm", "PBEsol": "Fmmm", "LDA": "Fmmm"}, "a_b_c_A": {"r²SCAN+rVV10": [4.175, 4.176, 4.175], "PBEsol": [4.198, 4.199, 4.198], "LDA": [4.152, 4.152, 4.152]}, "angles_deg": {"r²SCAN+rVV10": [90.0, 89.8, 90.0], "PBEsol": [90.0, 89.8, 90.0], "LDA": [90.0, 89.8, 90.0]}, "volume_per_formula_unit_A3": {"r²SCAN+rVV10": 18.19, "PBEsol": 18.5, "LDA": 17.89}, "mean_polar_shift_of_Mg_along_a_b_c_A": {"r²SCAN+rVV10": [0.0, 0.0, 0.0], "PBEsol": [0.0, 0.0, 0.0], "LDA": [0.0, 0.0, 0.0]}, "what_explains_them_in_r²SCAN+rVV10": {"by_element": {"Mg": {"mean_bond_A": 2.096, "shortest_bond_A": 2.066, "coordination": 6.0, "largest_shift_A": 0.05, "mean_PBEsol_born_charge_along_a_b_c_e": [1.97, 1.98, 1.97]}, "Al": {"mean_bond_A": 2.011, "shortest_bond_A": 1.942, "coordination": 5.8, "largest_shift_A": 0.11, "mean_PBEsol_born_charge_along_a_b_c_e": [2.85, 2.71, 2.85]}, "N": {"largest_shift_A": 0.1, "mean_PBEsol_born_charge_along_a_b_c_e": [-2.41, -2.01, -2.41]}, "O": {"largest_shift_A": 0.09, "mean_PBEsol_born_charge_along_a_b_c_e": [-2.03, -2.08, -2.03]}}, "framework's_bonds": {"ideal": 96, "lost": 0, "new": 0}, "valence_edge": {"over_the_mean_potential_at_the_oxygen_cores_eV": 122.78, "elements'_shares": {"N": 0.69, "O": 0.23, "Mg": 0.05}}, "conduction_edge": {"over_the_mean_potential_at_the_oxygen_cores_eV": 127.25, "elements'_shares": {"O": 0.45, "Mg": 0.38, "Al": 0.1, "N": 0.07}}}, "changes": {"from": "rock-salt MgO, stress-free", "1000 over the mean static permittivity": {"r²SCAN+rVV10": -22.5, "PBEsol": -21.6, "LDA": -21.4, "methods_agree_on_the_sign": "yes"}, "the permittivity between fields of ±1 MV/cm along the most polarisable axis": {"r²SCAN+rVV10": 2.73, "PBEsol": 2.9, "LDA": 2.5, "methods_agree_on_the_sign": "yes"}, "the gap, in eV": {"r²SCAN+rVV10": -1.28, "PBEsol": -1.12, "LDA": -1.19, "HSE06": -1.39, "dielectric-dependent hybrid": -1.68, "methods_agree_on_the_sign": "yes"}}, "r²SCAN+rVV10_structure": {"cell_A": [[4.181, 4.176, 4.181], [4.168, 4.176, -4.168], [-4.181, 4.176, -4.181]], "fractional_positions": {"Mg": "0.2492 0.0000 0.7476; 0.9994 0.2441 0.2564; 0.9976 0.0000 0.9992; 0.2494 0.2513 0.9994; 0.0001 0.5000 0.4999; 0.5064 0.2441 0.7494; 0.2499 0.5000 0.2501; 0.2436 0.7559 0.5006; 0.5008 0.0000 0.5024; 0.7524 0.0000 0.2508; 0.7499 0.5000 0.7501; 0.5006 0.7487 0.2506; 0.5001 0.5000 0.9999; 0.7506 0.7559 0.9936", "Al": "0.9908 0.7685 0.7408; 0.7592 0.2315 0.5092", "N": "0.9918 0.0000 0.5082; 0.7582 0.0000 0.7418", "O": "0.9921 0.2543 0.7421; 0.0021 0.5088 0.9891; 0.4979 0.0000 0.0021; 0.2521 0.0000 0.2479; 0.5109 0.4912 0.4979; 0.0024 0.7451 0.2524; 0.2391 0.5088 0.7521; 0.2476 0.2549 0.4976; 0.5035 0.2543 0.2535; 0.5024 0.7451 0.7524; 0.2465 0.7457 0.9965; 0.7479 0.4912 0.2609; 0.7476 0.2549 0.9976; 0.7579 0.7457 0.5079"}}, "run_times": ["a search with the learned potential PET-MAD (32 atoms): 89 s on 16 vCPUs (AMD EPYC).", "a search with the learned potential PET-MAD (32 atoms): 127 s on 32 vCPUs (AMD EPYC).", "PBEsol relaxation in VASP, 3 runs (32 atoms): 65 to 77 s each on 32 vCPUs (AMD EPYC, Intel Xeon).", "PBEsol forces on displaced atoms in VASP, 3 runs (32 atoms): 244 to 345 s each on 32 vCPUs (AMD EPYC).", "r²SCAN+rVV10 relaxation in VASP (32 atoms): 585 s on 32 vCPUs (AMD EPYC).", "PBEsol permittivity and Born charges by perturbation theory in VASP, 2 runs (32 atoms): 260 to 262 s each on 32 vCPUs (AMD EPYC).", "r²SCAN+rVV10 forces on displaced atoms in VASP, 3 runs (32 atoms): 172 to 427 s each on 32 vCPUs (AMD EPYC).", "r²SCAN+rVV10 relaxation under constant forces in VASP (32 atoms): 485 s on 32 vCPUs (AMD EPYC).", "r²SCAN+rVV10 levels on a fine mesh in VASP (32 atoms): 127 s on 32 vCPUs (AMD EPYC).", "PBEsol relaxation under constant forces in VASP (32 atoms): 101 s on 32 vCPUs (AMD EPYC).", "PBEsol levels on a fine mesh in VASP, 2 runs (32 atoms): 92 to 110 s each on 32 vCPUs (AMD EPYC, Intel Xeon).", "LDA relaxation in VASP (32 atoms): 80 s on 32 vCPUs (AMD EPYC).", "LDA forces on displaced atoms in VASP, 2 runs (32 atoms): 44 to 167 s each on 32 vCPUs (AMD EPYC, Intel Xeon).", "LDA permittivity and Born charges by perturbation theory in VASP (32 atoms): 308 s on 32 vCPUs (AMD EPYC).", "LDA relaxation under constant forces in VASP (32 atoms): 54 s on 32 vCPUs (Intel Xeon).", "LDA levels on a fine mesh in VASP (32 atoms): 64 s on 32 vCPUs (AMD EPYC).", "HSE06 single point in VASP (32 atoms): 331 s on 32 vCPUs (Intel Xeon).", "dielectric-dependent hybrid single point in VASP (32 atoms): 368 s on 32 vCPUs (Intel Xeon)."]}